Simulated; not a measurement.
{"film": "amorphous GeS₂", "gas": "N₂", "method": "Plane-wave PAW DFT in VASP 6.6.1, at Γ, in fixed periodic cells with one neutral molecule or atom of the gas. The learned potential PET-MAD-S 1.6, with D3, proposed the sites and paths, and chose the optimiser's steps. Any structure here was then relaxed on r²SCAN+rVV10's own forces, with a cutoff of 400 eV and VASP's standard PAW datasets for most non-metals. Those settings also gave the vibrations, and leave multiple bonds such as N₂'s about 1% too long. Energies are single points at those structures, with more accurate datasets and a cutoff of 600 eV, in r²SCAN+rVV10, rev-vdW-DF2, PBE0-D3(BJ) and r²SCAN. The last lacks long-range dispersion, and any of them may prefer another site or path than the first's. Spin is assumed to be absent. Energies have no zero-point or thermal term, unless they say so.", "cells": "The film is modelled by 6 periodic cells, with no surface, which were chosen from 10 for a low energy and a wide gap. First a learned NEP potential quenched them from the melt at a median of about 0.5 K/ps under 0.3 GPa, and the learned PET-MAD-S 1.6 annealed those. r²SCAN, in an earlier build of our DFT code, then aged each by keeping whichever of over 100 local disturbances lowered it, and r²SCAN+rVV10 relaxed it to zero stress. This case tried 5 of them, with their atoms relaxed again in VASP.", "check_against_measurements": "This case has no verdict of its own. r²SCAN+rVV10's medians, with zero-point energy, were compared with measurements by marks that were set beforehand. For He, Ne, H₂, O₂, Ar and N₂ in plain, melt-quenched amorphous SiO₂ they're 0.07 eV from silica glass's heats of solution on average, and five bind too strongly. That passes the mark of 0.1 eV, but is 64% of their mean size, so it shows little more than that they're small. SiO₂ of ordinary density that was built by bond switching does the same.", "known_errors": "These are in r²SCAN+rVV10, with percentages of the values' mean size. A case's cells scatter by 0.12 eV (33%) on average, as a standard deviation, so a median of five is itself rough. In cells of 22 films, nearly all of light elements, eight k-points, relaxing at the final settings, or single points in a second code (our DFT code) each moved the value by at most 0.006 eV (under 2%) on average, as did eight copies of the cell with one molecule, in the learned potential. A harder search from another seed found a site more than 0.05 eV lower in 1 of 30 cells, by 0.38 eV (57% of that one).", "film_alone": {"atoms_in_a_cell": {"Ge": 34, "S": 68}, "density_g_per_cm3": 2.72, "median_gap_at_Γ_eV": {"r²SCAN+rVV10": 1.5, "rev-vdW-DF2": 1.31, "PBE0-D3(BJ)": 2.79, "r²SCAN": 1.51}}, "definitions": "A cell's energy of solution is that of moving one molecule or atom from the vacuum to the lowest site found in that cell, and is negative where it binds. The gas has to stay whole, with no new covalent bond, though it may bind to a metal's ion, and H₂O, NH₃, HF and H₂ to any cation. The potential relaxed it from dozens of starts in each cell, and r²SCAN+rVV10 from the lowest few of those. A real film also has rare sites that cells so small lack, which could hold the first of a gas more tightly. The gas's vibrations are harmonic, with the film held. One whose force constant is negative or under 0.05 eV/Å² is listed as soft, and is raised to that wherever it's used. The film's strain energy is that of its atoms as they stand, with the gas taken away, minus the relaxed film's. Two of the film's atoms count as bonded up to 0.33 Å beyond their covalent radii's sum, but not a metal to a metal, Si or Ge, nor two cations that only share an edge. A bond is listed as broken or made only if their distance also changes by more than 0.5 Å.", "cells_with_a_value": 5, "free_gas_in_r²SCAN+rVV10": {"bonds_Å": [1.111], "wavenumbers_per_cm": [2500]}, "median_energy_of_solution_eV": {"r²SCAN+rVV10": -0.21, "rev-vdW-DF2": -0.19, "PBE0-D3(BJ)": -0.22, "r²SCAN": 0.01}, "methods_with_dispersion_agree": {"on_the_sign": true, "spread_eV": 0.03, "as_a_percent_of_r²SCAN+rVV10's": 14}, "r²SCAN+rVV10's_median_with_the_gas's_zero-point_energy_eV": -0.18, "by_cell": {"cell 1": {"energy_above_the_free_gas_eV": {"r²SCAN+rVV10": -0.19, "rev-vdW-DF2": -0.16, "PBE0-D3(BJ)": -0.18, "r²SCAN": 0.04}, "r²SCAN+rVV10": {"zero-point_energy_above_the_free_gas's_eV": 0.03, "gas's_wavenumbers_per_cm": [80, 100, 110, 130, 150, 2480], "gas's_bonds_Å": [1.113], "nearest_contacts_Å": "N···Ge 2.98, N···S 3.17, N···Ge 3.28, N···S 3.29, N···S 3.31, N···S 3.31", "gas's_Bader_charge": -0.06, "from_its_centre_to_the_untouched_film's_nearest_atom_Å": 3.3, "film's_largest_move_Å": "S 0.18", "film's_strain_energy_eV": 0.03, "film's_bonds_changed": "none", "gas's_atoms_from_its_centre_Å": "N 0.24 -0.49 -0.13; N -0.24 0.49 0.13", "film's_atoms_within_4_Å_of_that_centre": "Ge -1.39 3.06 -0.84; S -2.18 -2.75 -0.15; S 2.34 2.65 -0.11; S -0.01 -1.93 2.97; S 0.80 1.59 3.07; S 3.21 -1.14 1.13; S 0.43 -2.24 -2.77; Ge -0.36 -3.54 -1.14; Ge 1.84 -2.64 1.97; S -2.91 2.54 0.91"}}, "cell 2": {"energy_above_the_free_gas_eV": {"r²SCAN+rVV10": -0.21, "rev-vdW-DF2": -0.19, "PBE0-D3(BJ)": -0.22, "r²SCAN": 0.01}, "r²SCAN+rVV10": {"zero-point_energy_above_the_free_gas's_eV": 0.03, "gas's_wavenumbers_per_cm": [50, 70, 80, 100, 130, 2490], "gas's_bonds_Å": [1.112], "nearest_contacts_Å": "N···S 3.13, N···S 3.24, N···S 3.27, N···S 3.39, N···Ge 3.49, N···S 3.49", "gas's_Bader_charge": -0.04, "from_its_centre_to_the_untouched_film's_nearest_atom_Å": 3.32, "film's_largest_move_Å": "S 0.09", "film's_strain_energy_eV": 0.01, "film's_bonds_changed": "none", "gas's_atoms_from_its_centre_Å": "N -0.11 -0.54 0.04; N 0.11 0.54 -0.04", "film's_atoms_within_4_Å_of_that_centre": "S 0.87 1.16 3.05; S -0.44 2.30 -2.57; S 3.36 -0.96 -0.06; S -2.79 -0.93 -2.01; S -2.89 -1.78 1.24; Ge -2.68 -2.75 -0.78; S -3.22 1.93 1.36"}}, "cell 3": {"energy_above_the_free_gas_eV": {"r²SCAN+rVV10": -0.1, "rev-vdW-DF2": -0.06, "PBE0-D3(BJ)": -0.14, "r²SCAN": 0.13}, "r²SCAN+rVV10": {"zero-point_energy_above_the_free_gas's_eV": 0.03, "gas's_wavenumbers_per_cm": [70, 70, 90, 130, 150, 2480], "gas's_bonds_Å": [1.113], "nearest_contacts_Å": "N···S 3.17, N···S 3.23, N···S 3.25, N···S 3.33, N···S 3.39, N···Ge 3.40", "gas's_Bader_charge": -0.05, "from_its_centre_to_the_untouched_film's_nearest_atom_Å": 3.03, "film's_largest_move_Å": "S 0.42", "film's_strain_energy_eV": 0.07, "film's_bonds_changed": "none", "gas's_atoms_from_its_centre_Å": "N -0.25 -0.45 0.21; N 0.25 0.45 -0.21", "film's_atoms_within_4_Å_of_that_centre": "S 2.21 0.61 2.54; S 0.96 -2.98 -1.39; S -0.04 -0.01 -3.50; S -2.57 -0.05 2.45; S 0.49 3.51 0.60; Ge -0.41 -2.12 -2.91; S -2.44 -1.85 -2.07; Ge 2.34 2.56 1.43; Ge -2.27 0.14 -3.12; S -0.16 -2.99 2.51; S -2.92 1.87 -1.97"}}, "cell 4": {"energy_above_the_free_gas_eV": {"r²SCAN+rVV10": -0.25, "rev-vdW-DF2": -0.27, "PBE0-D3(BJ)": -0.27, "r²SCAN": -0.07}, "r²SCAN+rVV10": {"zero-point_energy_above_the_free_gas's_eV": 0.02, "gas's_wavenumbers_per_cm": [40, 50, 60, 80, 100, 2490], "gas's_bonds_Å": [1.113], "nearest_contacts_Å": "N···S 3.41, N···S 3.47, N···S 3.54, N···Ge 3.65, N···S 3.67, N···S 3.72", "gas's_Bader_charge": -0.03, "from_its_centre_to_the_untouched_film's_nearest_atom_Å": 3.79, "film's_largest_move_Å": "S 0.05", "film's_strain_energy_eV": 0.0, "film's_bonds_changed": "none", "gas's_atoms_from_its_centre_Å": "N 0.21 0.47 -0.21; N -0.21 -0.47 0.21", "film's_atoms_within_4_Å_of_that_centre": "S 3.02 -1.66 -1.58; S -1.31 1.85 -3.09; S 2.34 2.74 1.33; S -0.14 -3.59 1.60"}}, "cell 5": {"energy_above_the_free_gas_eV": {"r²SCAN+rVV10": -0.29, "rev-vdW-DF2": -0.29, "PBE0-D3(BJ)": -0.3, "r²SCAN": -0.1}, "r²SCAN+rVV10": {"zero-point_energy_above_the_free_gas's_eV": 0.02, "gas's_wavenumbers_per_cm": [40, 60, 60, 90, 110, 2490], "gas's_bonds_Å": [1.112], "nearest_contacts_Å": "N···S 3.28, N···S 3.53, N···S 3.58, N···Ge 3.59, N···S 3.64, N···S 3.68", "gas's_Bader_charge": -0.02, "from_its_centre_to_the_untouched_film's_nearest_atom_Å": 3.78, "film's_largest_move_Å": "S 0.07", "film's_strain_energy_eV": 0.0, "film's_bonds_changed": "none", "gas's_atoms_from_its_centre_Å": "N 0.11 0.00 0.54; N -0.11 0.00 -0.54", "film's_atoms_within_4_Å_of_that_centre": "S -1.39 -0.94 -3.42; S 3.40 -0.41 1.78; S -0.41 2.70 -2.87"}}}, "run_times": ["r²SCAN+rVV10 relaxation and vibrations of the free gas, in VASP (2 atoms): 443 s on 16 vCPUs (Intel Xeon).", "single points in r²SCAN+rVV10, then rev-vdW-DF2, then r²SCAN, then PBE0-D3(BJ), in VASP, 16 runs (2 to 104 atoms): 156 to 8,133 s each on 16 vCPUs (AMD EPYC, Intel Xeon).", "r²SCAN+rVV10 relaxation of the film alone, in VASP, 10 runs (102 atoms): 590 to 2,109 s each on 16 vCPUs (AMD EPYC, Intel Xeon).", "the search for sites and paths with the learned potential PET-MAD-S 1.6, 5 runs (104 atoms): 2,367 to 6,345 s each on 16 vCPUs (AMD EPYC).", "r²SCAN+rVV10 relaxation of the gas at a site, in VASP, 19 runs (104 atoms): 644 to 1,935 s each on 16 vCPUs (AMD EPYC, Intel Xeon).", "r²SCAN+rVV10 search for the saddle at a top, in VASP, 38 runs (104 atoms): 1,103 to 14,050 s each on 16 vCPUs (AMD EPYC, Intel Xeon).", "r²SCAN+rVV10 relaxations from both sides of the highest top, in VASP, 6 runs (104 atoms): 4,246 to 10,819 s each on 16 vCPUs (AMD EPYC, Intel Xeon).", "single points in r²SCAN+rVV10, in VASP, 10 runs (102 atoms): 499 to 821 s each on 16 vCPUs (AMD EPYC, Intel Xeon).", "r²SCAN+rVV10 vibrations of the gas in the held film, in VASP, 10 runs (104 atoms): 1,720 to 3,455 s each on 16 vCPUs (AMD EPYC, Intel Xeon).", "a relaxation of the film alone, in VASP, with no result: 3,173 s on 16 vCPUs (AMD EPYC)."]}